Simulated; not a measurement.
{"formula": "TlICl4", "space_group": "Fddd", "property": "Bader charges", "method": {"name": "r²SCAN+rVV10, with Bader's analysis of the density", "program": "our DFT code", "known_error": "In our tests on over 100 crystals, our DFT code's and VASP's mean charges of an element differed by 0.01 e in the median, and by about 0.3 e at most, in perchlorates, where our DFT code's match a calculation with all the electrons."}, "notes": ["A Bader charge is not an oxidation state: in a salt it's usually smaller, and in an alloy it also counts how the atoms share the space.", "Our own script averages the atoms' charges, and gives any maximum of the density on a bond between two like atoms of a non-metal or metalloid to those atoms.", "The values leave out spin–orbit coupling.", "The remaining notes are on the crystal's structure and ground state.", "The gap of a halide in r²SCAN+rVV10 is typically 25 to 35% too narrow, by our tests.", "With spin–orbit coupling a gap in r²SCAN+rVV10 is usually too narrow, so it needn't be nearer the real one than the gap without."], "structure": {"origin_choice": 2, "cell": {"a": 8.964, "b": 12.413, "c": 13.624}, "sites": [["Tl", "8a", 0.125, 0.125, 0.125], ["I", "8b", 0.125, 0.125, 0.625], ["Cl", "32h", 0.0723, 0.3612, 0.0068]], "relaxed_in": "r²SCAN+rVV10", "starting_structure": "a calculated one from the Alexandria database"}, "values": {"mean_charges_e": {"Tl": 0.79, "I": 1.18, "Cl": -0.49}, "mean_basin_volumes_Å3": {"Tl": 32.1, "I": 25.8, "Cl": 31.0}}, "ground_state": {"method": "r²SCAN+rVV10", "program": "our DFT code", "energy_above_hull_meV_per_atom": 60, "magnetic_order": "none"}, "notes_on_the_results": {"notes": ["The basins leave out 4% of the cell, where the density is under 0.001 electrons per bohr³."]}, "run_times": {"this_property": ["Our DFT code, r²SCAN+rVV10 single point with Bader charges (12 atoms, 105 k-points): 40 s on 4 vCPUs (Intel Xeon)."]}}